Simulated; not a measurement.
{"formula": "YMgRu", "space_group": "P-62m", "property": "relaxed structure and formation energy", "method": {"name": "r²SCAN", "program": "dft", "known_error": "On alloys and other crystals with few anions or none in our tests, it missed measured formation enthalpies by 0.05 eV per atom and volumes by 1.5% on average. Its competing phases and elements may have used any of our builds. Put on one zero, their energies agreed within 0.13 meV per atom in nine of ten, but about one magnetic run in fifty ended in another state."}, "notes": ["A learned potential took the relaxation's first steps, and DFT finished it. No distortion of lower symmetry was looked for, except any that an order of spins or orbitals brings, so the crystal may be unstable against one.", "The hull is built from a list of measured and predicted phases of these elements, in the same method. Most of those were relaxed by a learned potential and then loosely by DFT, which in a few left the potential's cell as it was.", "In our tests the cohesive energies of 22 transition metals missed by 0.4 eV per atom on average, and a compound carries its elements' errors in proportion.", "The states at the Fermi level are averaged over about 0.1 eV.", "A label such as Ru1 counts that element's sites, in the structure's order.", "The formation energy is relative to hcp Y (ferromagnetic in r²SCAN, unlike the real metal; the moments lower that metal by about 40 meV per Y atom), hcp Mg and hcp Ru.", "Our list of phases has no other structure of this formula, so none was compared."], "values": {"formation_energy_eV_per_atom": -0.193, "energy_above_hull_meV_per_atom": 55, "cohesive_energy_eV_per_atom": 4.24, "band_gap_eV": 0.0, "states_at_fermi_level_per_eV_per_atom": 0.59, "unenhanced_sommerfeld_coefficient_mJ_per_K2_per_mol_of_atoms": 1.39, "density_g_per_cm3": 5.85, "volume_Å3_per_atom": 20.27, "magnetic_order": "none", "dimensions_of_bonding": 3, "is_polar": false, "nearest_neighbours_Å": {"Mg–Ru": 2.69, "Y–Ru": 2.98}, "neighbours": {"Y": "5 Ru at 2.98 Å and 6 Mg (2 at 3.20 and 4 at 3.31 Å)", "Mg": "4 Ru (2 at 2.69 and 2 at 2.77 Å), 2 Mg at 2.98 Å and 6 Y (2 at 3.20 and 4 at 3.31 Å)", "Ru1": "6 Mg at 2.69 Å and 3 Y at 2.98 Å", "Ru2": "3 Mg at 2.77 Å and 6 Y at 2.98 Å"}, "shortest_distances_of_other_pairs_Å": {"Y–Y": 3.72}, "lowest_mixture_of_other_formulas": [{"formula": "Y2Mg2Ru", "space_group": "I4/mmm", "share_of_atoms": 0.641, "formation_energy_eV_per_atom": -0.246, "structure_is_by_analogy": true}, {"formula": "YRu2", "space_group": "P6_3/mmc", "share_of_atoms": 0.231, "formation_energy_eV_per_atom": -0.314, "structure_is_from": "the Materials Project"}, {"formula": "Mg3Ru2", "space_group": "P4_132", "share_of_atoms": 0.128, "formation_energy_eV_per_atom": -0.138, "structure_is_from": "the Materials Project"}], "energy_above_that_mixture_meV_per_atom": 55}, "structure": {"cell": {"a": 7.147, "c": 4.124}, "sites": [["Y", "3f", 0.4165, 0, 0], ["Mg", "3g", 0.7592, 0, 0.5], ["Ru", "1a", 0, 0, 0], ["Ru", "2d", "1/3", "2/3", 0.5]], "relaxed_in": "r²SCAN", "before_relaxation": {"source": "a calculated one from the Open Quantum Materials Database", "space_group": "P-62m", "cell": {"a": 7.184, "c": 4.131}, "sites": [["Y", "3f", 0.4159, 0, 0], ["Mg", "3g", 0.758, 0, 0.5], ["Ru", "1a", 0, 0, 0], ["Ru", "2d", "1/3", "2/3", 0.5]]}}, "notes_on_the_results": {"notes": ["No lower state came from starting with parallel or opposed spins."]}, "run_times": {"relaxation_and_ground_state": ["The learned potential PET-MAD, first guess at the structure, which DFT may not use (9 atoms): 17 s on 4 vCPUs (AMD EPYC).", "r²SCAN single point, 10 runs (9 atoms): from 9 s (225 k-points, light settings) to 29 s (96 k-points, spin-polarised) on 4 vCPUs (AMD EPYC), summing to 2.7 min.", "r²SCAN single point, 3 runs (18 atoms, spin-polarised, light settings): from 13 s (5×5×5 k-mesh) to 35 s (162 k-points) on 16 vCPUs (AMD EPYC), summing to 62 s.", "r²SCAN relaxation (9 atoms, 225 k-points, 5 steps): 16 s on 4 vCPUs (AMD EPYC).", "r²SCAN single point with band energies (9 atoms, 360 k-points, bands at 120 k-points): 12 s on 16 vCPUs (AMD EPYC).", "Together these used 33 vCPU-minutes."]}}